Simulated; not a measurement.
{"formula": "KAuF6", "space_group": "R-3m", "property": "large polarons", "method": {"name": "r²SCAN, by Fröhlich's model and Feynman's solution of it, from the band masses, the Born charges and the vibrations at Γ", "program": "dft", "known_error": "In our tests on six simple semiconductors and halides, the electrons' coupling lay within 20% of the value that follows from measurements in five (listed by Devreese, arXiv:cond-mat/0004497) and was half of it in CuCl (whose measured phonon we took from memory), and holes, edges of d or f bands and compounds of Pb, Bi or Po weren't tested."}, "notes": ["Spin–orbit coupling is left out. Where an edge is made of the levels of Au, other than s levels, it can change that carrier's mass severalfold, and the other values change with the mass.", "Masses are in electron masses, at the polar phonons' energy from each band edge, and α is the Fröhlich coupling. The model leaves out short-range forces, which can trap a carrier whatever its α.", "Here k is in the reciprocal vectors of the cell that is given.", "The remaining notes are on the crystal's structure and ground state.", "A real form can lie above another if it is made at high pressure or temperature. DFT can also misrank two forms, as r²SCAN puts rutile above anatase, and hcp Co above bcc.", "In our tests on compounds of Rh, Ir, Pd, Pt or Au with oxygen or a halogen, the gap in r²SCAN was typically 30 to 50% narrower than HSE06's, which may itself be too wide."], "caution": "Some of these results are doubtful; see the notes after them.", "structure": {"cell": {"a": 7.596, "c": 7.254}, "sites": [["K", "3a", 0, 0, 0], ["Au", "3b", 0, 0, 0.5], ["F", "18h", 0.1157, 0.8843, 0.659]], "relaxed_in": "r²SCAN", "starting_structure": "a measured one from the Crystallography Open Database"}, "values": {"electron_frohlich_coupling": null, "electron_polaron_binding_meV": null, "electron_polaron_mass_m_e": null, "hole_frohlich_coupling": null, "hole_polaron_binding_meV": null, "hole_polaron_mass_m_e": null, "mean_longitudinal_polar_phonon_meV": null}, "ground_state": {"method": "r²SCAN", "program": "dft", "energy_above_hull_meV_per_atom": 6, "magnetic_order": "none"}, "notes_on_the_results": {"notes": ["A vibration at Γ is imaginary, at 49i cm⁻¹, so the crystal would distort. That vibration's kinetic energy is 100% F.", "ε∞ is 2.45. What follows is for the undistorted crystal, and leaves out any vibration that stays imaginary with the long wave's own field. By the others, 1/ε∞ − 1/ε₀, as a mean over directions, is 0.208. The longitudinal polar modes that screen most lie between 13 and 82 meV. One mean stands for them only roughly. Of all this, only ε∞ counts as a value.", "Electrons, at the zone-boundary point k = (0, 1, 0.5): the conductivity mass is 3.5, and α uses ⟨√m⟩² = 4.8, over 2 bands. Summed over the polar modes, α is 11.80, and with a mean phonon of 23 meV the length √(ħ/2mω) is 5.8 Å. The polaron is bound by 411 meV, and its mass is 1600. With the band's anisotropy, the coupling is taken to add to the polaron's mass as α = 13.27 would in a round band. The bands' mixing, which is left out, would make the polaron heavier. By direction and band, the masses run from about 1.2 to 21 or more, so one mass stands for them only roughly. The polaron's binding and mass are unsure, since so strongly coupled a carrier may well trap itself and hop, which a large polaron's model doesn't describe. None of these numbers for the electrons counts as a value, since the crystal would distort.", "Holes, at the zone-boundary point k = (0.5, 0.5, 0): the conductivity mass is 3.8, and α uses ⟨√m⟩² = 4.0. Summed over the polar modes, α is 10.40, and with a mean phonon of 24 meV the length √(ħ/2mω) is 6.3 Å. The polaron is bound by 342 meV, and its mass is 860. With the band's anisotropy, the coupling is taken to add to the polaron's mass as α = 11.49 would in a round band. The polaron's binding and mass are unsure, since so strongly coupled a carrier may well trap itself and hop, which a large polaron's model doesn't describe. None of these numbers for the holes counts as a value, since the crystal would distort.", "The remaining notes are on the crystal's structure and ground state.", "The crystal lies 6 meV per atom above another structure of this formula, one from our own calculations in space group R-3."]}, "run_times": {"this_property": ["r²SCAN DFPT Γ-point phonons, permittivity and Born charges with their ground state (8 atoms, 128 k-points, further k-points of its own for the field's response): 19 s on 16 vCPUs (Intel Xeon).", "r²SCAN single point with band energies, 2 runs (8 atoms, 100 k-points): 5 s (bands at 56 k-points) and 6 s (bands at 105 k-points) on 4 vCPUs (AMD EPYC).", "Together these used 5.8 vCPU-minutes."]}}